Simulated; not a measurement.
{"formula": "AuGaSe2", "space_group": "Cc", "property": "spin–orbit splittings at the band edges", "method": {"name": "r²SCAN with spin–orbit coupling", "program": "dft", "known_error": "In our tests on 11 semiconductors with no atom heavier than tellurium, r²SCAN's split-off energies were typically 5% under the measured ones (in Carrier and Wei, arXiv:cond-mat/0403409), while its gaps are usually too narrow, and its spin splittings have had only one test against measurement (Sakano et al., arXiv:1205.3005)."}, "notes": ["The bands, and so the gap, were made self-consistent with spin–orbit coupling, with no atom moved.", "Coordinates of k are in the reciprocal axes of the conventional cell.", "The remaining notes are on the crystal's structure and ground state.", "The gap in r²SCAN+rVV10 is typically 20 to 30% too narrow, by our tests."], "values": {"r²SCAN_gap_without_the_coupling_eV": 1.39, "r²SCAN_gap_with_the_coupling_eV": 1.3, "valence_top_at": "near k = (0.03, 1, 0.01)", "conduction_bottom_at": "near k = (0, 0.17, 0)", "valence_spin_splitting_meV": 12, "valence_spin_splitting_coefficient_α_eV_Å": 0.25, "conduction_spin_splitting_meV": 33}, "structure": {"cell": {"a": 9.032, "b": 8.814, "c": 6.415, "beta": 131.82}, "sites": [["Au", "4a", 0, 0.0166, 0], ["Ga", "4a", 0.0891, 0.3811, 0.4598], ["Se", "4a", 0.1682, 0.3662, 0.1684], ["Se", "4a", 0.2617, 0.1699, 0.794]], "relaxed_in": "r²SCAN+rVV10", "starting_structure": "a calculated one, made by putting other elements into a structure from the Materials Project or the Crystallography Open Database and relaxing it with the learned potential PET-OMat"}, "ground_state": {"method": "r²SCAN+rVV10", "program": "dft", "energy_above_hull_meV_per_atom": 43, "magnetic_order": "none"}, "notes_on_the_results": {"notes": ["Without the coupling, neither edge is a threefold level that lies clear of the other bands, so no split-off energy is given.", "Spins at the valence edge: the band's two branches lie 12 meV apart. The edge lies 0.034 Å⁻¹ from the zone-boundary point k = (0, 1, 0), where time reversal makes them meet, and 3.0 meV higher than the band there. Near that point they part by 2αk, with a linear coefficient α of 0.25 eV Å roughly along [1 0 3], 0.13 along [0 1 0], and next to nothing at right angles to both. The edge's offset is partly in a direction with less splitting, and parts the levels only as 0.023 Å⁻¹ would at the largest α. The spins mix Rashba's pattern with Dresselhaus's. Their component along any one axis makes up at most 81% of their squared length, with each direction of k weighted by its splitting squared. Rashba's pattern makes up 84% of the spins' squared length, with the same weights.", "Spins at the conduction edge: the band's two branches lie 33 meV apart. The edge lies 0.119 Å⁻¹ from Γ, where time reversal makes them meet, and 75 meV lower than the band there. That is more than the splitting, so the edge has been moved by something else, and no linear coefficient describes it. Close to Γ the band's branches part by 2αk, with α of 0.40 eV Å along [0 1 0], 0.28 roughly along [0 0 1], and next to nothing at right angles to both, which doesn't count as the edge's."]}, "run_times": {"this_property": ["r²SCAN single point, 2 runs (8 atoms): 11 s (48 k-points) and 28 s (192 k-points) on 4 vCPUs (AMD EPYC).", "r²SCAN single point with band energies, 5 runs (8 atoms, 48 k-points): from 9 s (bands at 17 k-points) to 26 s (bands at 105 k-points) on 4 vCPUs (AMD EPYC), summing to 74 s.", "r²SCAN+SOC single point with band energies (8 atoms, 48 k-points, with a search for the band edges over many further k-points): 33 s on 16 vCPUs (AMD EPYC).", "Together these used 16 vCPU-minutes."]}}